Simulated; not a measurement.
{"formula": "Rh8Pt", "space_group": "I4/mmm", "property": "Bader charges", "method": {"name": "r²SCAN, with Bader's analysis of the density", "program": "our DFT code", "known_error": "In our tests on over 100 crystals, our DFT code's and VASP's mean charges of an element differed by 0.01 e in the median, and by about 0.3 e at most, in perchlorates, where our DFT code's match a calculation with all the electrons."}, "notes": ["A Bader charge is not an oxidation state: in a salt it's usually smaller, and in an alloy it also counts how the atoms share the space.", "Our own script averages the atoms' charges, and gives any maximum of the density on a bond between two like atoms of a non-metal or metalloid to those atoms.", "Electrons between the atoms, as in an electride, count as an atom's unless the density has a maximum there.", "The values leave out spin–orbit coupling."], "structure": {"cell": {"a": 8.094, "c": 3.816}, "sites": [["Rh", "8h", 0.3312, 0.3312, 0], ["Rh", "8i", 0.3357, 0, 0], ["Pt", "2a", 0, 0, 0]], "relaxed_in": "r²SCAN", "starting_structure": "a calculated one from the Alexandria database"}, "values": {"mean_charges_e": {"Rh": 0.04, "Pt": -0.33}, "mean_basin_volumes_Å3": {"Rh": 13.7, "Pt": 15.8}}, "ground_state": {"method": "r²SCAN", "program": "our DFT code", "energy_above_hull_meV_per_atom": 0, "magnetic_order": "none"}, "run_times": {"this_property": ["Our DFT code, r²SCAN single point with Bader charges (9 atoms, 648 k-points): 21 s on 4 vCPUs (AMD EPYC)."]}}